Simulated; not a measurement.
{"formula": "Ti2Ge", "space_group": "P-62m", "property": "surface energy and work function", "of": {"face": "(1 0 -1 0)", "termination": "Ti, with Ge at 0.42 Å, Ti at 0.87 Å and Ti2Ge at 2.42 Å beneath it as cut"}, "method": {"name": "r²SCAN on a slab", "program": "dft", "known_error": "In our r²SCAN tests, work functions were 0.2 eV too low on average and up to 0.7 (37 faces of 16 crystals), and five elements' mean surface energies within 21% of measurement; compounds' are untested."}, "notes": ["The surface stress is rough: in our test on one face of a metal, it went from 0.8 to 1.9 N/m with the mesh and the thickness.", "The cut breaks 24.6 Ti–Ge (2.61 to 2.75 Å) and 16.4 Ti–Ti (2.93 Å) bonds per nm², for the two new faces together.", "The slab is bare and stoichiometric. A learned potential (PET-OMat) chose its cut and starting positions, from which r²SCAN relaxed it. A reconstruction may have been missed, and no other thickness was tried."], "structure": {"cell": {"a": 6.928, "c": 3.517}, "sites": [["Ti", "3f", 0.4032, 0, 0], ["Ti", "3g", 0.7411, 0, 0.5], ["Ge", "1a", 0, 0, 0], ["Ge", "2d", "1/3", "2/3", 0.5]], "relaxed_in": "r²SCAN", "starting_structure": "a calculated one from the Alexandria database", "slab": {"atoms": 27, "thickness_A": 18.0, "surface_cell": {"a": 3.52, "b": 6.93, "gamma": 90.0}}}, "values": {"surface_energy_J_per_m2": 2.28, "work_function_eV": 3.97, "tensile_surface_stress_averaged_over_directions_N_per_m": 1.1, "outer_atoms_move_out_from_slab_middle_A": {"Ti": -0.25}}, "ground_state": {"method": "r²SCAN", "program": "dft", "energy_above_hull_meV_per_atom": 0, "magnetic_order": "none"}, "run_times": {"this_property": ["The learned potential PET-OMat, first guess at the structure, which DFT may not use (9 atoms): 9 s on 4 vCPUs (Intel Xeon).", "The learned potential PET-OMat, screening and relaxations of candidate slabs, 3 runs (at most 112 atoms): from 31 s (1 face) to 2.5 min (10 faces) on 16 vCPUs, summing to 4.3 min.", "r²SCAN relaxation in a fixed cell (45 atoms, 25 k-points, cell with vacuum, 5 steps): 70 s on 16 vCPUs (AMD EPYC).", "r²SCAN single point, 3 runs: from 19 s (9 atoms, 1,216 k-points) to 8.6 min (45 atoms, 49 k-points, cell with vacuum) on 4 vCPUs, summing to 10 min.", "r²SCAN relaxation in a fixed cell, 2 runs (27 atoms, cell with vacuum, 5 steps): 23 s (36 k-points) and 49 s (66 k-points) on 16 vCPUs (AMD EPYC).", "r²SCAN single point, 2 runs (27 atoms, cell with vacuum): 20 s (64 k-points) and 45 s (128 k-points) on 16 vCPUs (AMD EPYC).", "r²SCAN single point (9 atoms, 1,408 k-points): 70 s on 4 vCPUs (AMD EPYC).", "Together these used 2.8 vCPU-hours.", "These runs were for 3 cuts of its faces together."]}}